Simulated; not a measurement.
{"property": "core-level binding energies and their shifts (XPS)", "surface": "bare Ge(100), with buckled dimers (p(2×2))", "species": "Sn(NMe2)4 (tetrakis(dimethylamido)tin), adsorbed whole. 2 of its N are each bonded to 1 Ge of the surface.", "structure_from": "r²SCAN+rVV10 in our DFT code relaxed it, after a search with a learned potential. It's the lowest structure found in which the adsorbate stays whole, but the search also met a lower product of a reaction. In that functional it lies at -2.59 eV from the clean slab and the free adsorbate.", "series": ["Core levels after adsorption of the compounds M(NMe2)4 on bare Ge(100), with buckled dimers (p(2×2)), changing the central atom M", "Core levels after adsorption of Sn(NMe2)4 on the bare (100) faces of group IV, changing the crystal", "Core levels after adsorption of Sn(NMe2)4 on Ge(100), changing how the surface is ended"], "slab": "The slab was cut from the bulk crystal, with 7 atomic layers and an H-capped back. The lowest 2 layers and their H are held. Here its cell has 56 Ge, 40 H, Sn, 8 C and 4 N in all, on 1.28 nm², which makes 0.78 of the added species per nm². The p(2×2) buckling stands in for the real face's closely related c(4×2).", "definition": "A binding energy is the energy that takes one electron out of that atom's core shell, with the other electrons relaxed and the nuclei held, as in the main line of an X-ray photoelectron spectrum (XPS). It counts from the clean face's vacuum level, with the substrate's own lines held where they are on the clean face, as spectra are aligned in practice. A measured spectrum counts from the sample's Fermi level, and so lies several eV lower, so it's the distances between the lines here, the substrate's included, that compare with one. A shift is this line less the other, so that a positive one is a higher binding energy. Its initial-state part is the change in the depth of the shell's Kohn–Sham level without a hole, and its final-state part is the rest, which is negative where the hole is better screened. Satellites, multiplets and vibrations are left out.", "method": "Plane-wave PAW DFT in VASP 6.6.1, in r²SCAN, HSE06 and PBEsol, all on that one structure, with a cutoff of 450 eV, real-space projectors, Gaussian smearing of 0.05 eV, a shifted 2×2 mesh, and the Coulomb kernel cut off across the vacuum. The PAW files are Ge_d, H, Sn_d, C and N_GW. Each energy is the difference of two self-consistent total energies, with and without the hole (ΔSCF). The hole is spherical and has no spin, and the rest of the core is frozen. The runs have no spin. The electron leaves the slab. Our own classical correction turns the thin slab, with a hole in every cell, into a thick solid with one hole. It treats the hole as a charge in a layered dielectric (after Komsa and Pasquarello, Phys. Rev. Lett. 110, 095505, 2013), whose permittivity is the slab's own answer to a field in r²SCAN. With a hole the bands' fillings are held, with few or no empty bands, so VASP's warnings of too few bands and of their order are expected. The energy is minimised until a step gains under 3 meV, or for at most 16 steps (twice, if those still gain over 30), in PBEsol from the ground state's orbitals, and then in each other functional from the last one's. That aims at the state which grows out of the ground state, though where the hole pulls an empty level down, electrons can drift into it. Ge's 3d shell is in the valence, so a hole in its 3p shell stands in for one in 3d. HSE06 took one point of that mesh, plus r²SCAN's change from there to the whole mesh. Charges are Bader's, from critic2, and count the hole's own. They're only a rough guide to a shift, since a hole makes its atom's basin swell, and the border between two atoms of one element moves easily. So a species' gain of Bader electrons overstates what the hole draws from the slab, most of all where its atom is bonded to the surface. A bond here is a distance within about 0.4 Å of the sum of two covalent radii.", "scale": "The calculation gives only differences, so each functional is made to match one measured line of each element, which no shift depends on: Sn 3d5/2 at 484.9 eV from the Fermi level in white tin (as given by the X-Ray Data Booklet), with HSE06 made to match r²SCAN on SnMe4 gas instead; N 1s at 405.52 eV in NH3 gas (as given by Jana and Herbert, 2023); C 1s at 290.84 eV in CH4 gas (as given by Wang and Chong, 2025); Ge 3d5/2 at 36.85 eV in GeH4 gas (our estimate from the unresolved doublet's 36.9 eV in Perry and Jolly, 1973, on a later calibration). ", "known_errors": "Our lab check was on bare and ended faces of Si, Ge, diamond and SiC, small organic molecules on Si and Ge, and bare III–V faces. r²SCAN missed 31 measured shifts between two lines of one element in one sample by 0.12 eV on average, or 25% of their mean size (HSE06 by 0.12 eV and PBEsol by 0.14 eV), and by 0.6 at most, and had the right sign in 24 of the 25 of 0.2 eV or more. It missed 6 distances between lines of unlike elements by 0.17 eV on average, or 0.06% (HSE06 by 0.16 eV and PBEsol by 0.24 eV), and by 0.3 at most. In a change of those from one species or surface to another it missed by 0.23 eV, or 25% of the changes' mean size. That met our own marks. It had no case like this one, with such a species on this sort of substrate, so these values' errors may be larger. The scale of Sn is set in a metallic crystal, and carries over to other materials less well. On such scales r²SCAN's binding energies of gases were off from measurements by -0.1 to +0.1 eV for Sn, -1.2 to -0.3 eV for Ti, -1.1 to -0.3 eV for Cr, +0.3 to +0.4 eV for Fe and +0.2 to +0.9 eV for Co (at most 0.3%), and no other element was tested. A distance between such a line and another element's has that error too, and shifts between like compounds should be surer. On the molecules by which we chose the PAW files, r²SCAN's shifts differed on average from those of all-electron PySCF, whose whole core relaxes, by 0.03 eV for Sn (1%; 5 molecules; 0.17 eV in the final-state part alone), 0.04 eV for N (1%; 8 molecules; 0.02 eV in the final-state part alone), 0.05 eV for C (1%; 10 molecules; 0.03 eV in the final-state part alone) and 0.04 eV for Ge (1%; 5 molecules; 0.10 eV in the final-state part alone). In tests on a few insulators and semiconductors, a line moved by 0.03 eV on average and 0.16 at most with the holes twice as far apart, at the same coverage (21 holes, in PBEsol); by 0.03 eV on average and 0.10 at most with a thicker slab (9 holes, in PBEsol); by 0.01 eV on average and 0.08 at most with a finer k-mesh (15 holes, in PBEsol); by 0.03 eV on average and 0.13 at most with a cutoff of 600 eV and exact projectors (9 holes, in r²SCAN). No shift of a surface species from a free molecule was checked against measurements, and such a one also has the error of the face's vacuum level. The lines are for this coverage, and include the field of the species in the other cells. In three PBEsol tests outside metals, a quarter of the coverage moved a line by 0.14 to 0.37 eV, or 14 to 27% of the species' change to the vacuum level. A line also depends on its structure: bonds 0.02 Å shorter moved one molecule's Hf 4f by 0.22 eV.", "substrate": {"about": "Its own lines are of a hole on one atom near the clean slab's middle, which is only 4 Å under its outermost atoms, moved by their initial-state shifts to the mean of that element's atoms there.", "binding_energy_eV": {"Ge 3d5/2": {"r²SCAN": 33.8, "HSE06": 33.82, "PBEsol": 33.82}}, "standard_deviation_of_those_atoms'_levels_in_r²SCAN_eV": {"Ge": 0.07}, "electronic_permittivity_in_the_slab's_middle_in_r²SCAN": 17.4, "change_of_the_vacuum_level_from_the_clean_face's_in_r²SCAN_eV": -1.34}, "lines": [{"line": "Sn 3d5/2", "atom": "Sn1", "which_is": "Sn in Sn(NMe2)4, bonded to 4 N", "atoms_like_it_with_itself": 1, "bond_lengths_ang": {"N": [2.03, 2.04, 2.23, 2.23]}, "height_over_the_clean_face's_outermost_heavy_atom_ang": 2.0, "doubt": "Its energy was slow to settle, probably as electrons drifted into a level that the hole pulls down. So every functional's value may include some or all of that transfer, and a measured line may be split, or lie higher. ", "binding_energy_eV": {"r²SCAN": 491.02, "HSE06": 491.2, "PBEsol": 490.72}, "shifts": [{"from": "free Sn(NMe2)4's Sn bonded to 4 N", "eV": {"r²SCAN": -0.46, "HSE06": -0.39, "PBEsol": -0.61}, "initial-state_part_in_r²SCAN_eV": 2.27, "final-state_part_in_r²SCAN_eV": -2.73}], "in_r²SCAN": {"bader_charge_without_and_with_the_hole_e": [1.87, 1.85], "species'_gain_of_bader_electrons_with_the_hole": 0.81, "correction_for_the_hole's_images_already_included_eV": 2.48}}, {"line": "N 1s", "atom": "N2", "which_is": "N in Sn(NMe2)4, bonded to 2 C and Sn, and to Ge of the surface", "atoms_like_it_with_itself": 2, "bond_lengths_ang": {"C": [1.47, 1.47], "Sn": [2.23], "surface Ge": [2.06]}, "height_over_the_clean_face's_outermost_heavy_atom_ang": 1.2, "doubt": "Its energy was slow to settle, probably as electrons drifted into a level that the hole pulls down. So every functional's value may include some or all of that transfer, and a measured line may be split, or lie higher. ", "binding_energy_eV": {"r²SCAN": 403.95, "HSE06": 404.09, "PBEsol": 403.96}, "shifts": [{"from": "free Sn(NMe2)4's N bonded to 2 C and Sn", "eV": {"r²SCAN": 0.57, "HSE06": 0.65, "PBEsol": 0.42}, "initial-state_part_in_r²SCAN_eV": 3.07, "final-state_part_in_r²SCAN_eV": -2.5}], "in_r²SCAN": {"bader_charge_without_and_with_the_hole_e": [-1.25, -1.2], "species'_gain_of_bader_electrons_with_the_hole": 0.5, "correction_for_the_hole's_images_already_included_eV": 2.53}}, {"line": "C 1s", "atom": "C3", "which_is": "C in Sn(NMe2)4, bonded to 3 H and N", "atoms_like_it_with_itself": 8, "bond_lengths_ang": {"H": [1.09, 1.1, 1.1], "N": [1.45]}, "height_over_the_clean_face's_outermost_heavy_atom_ang": 4.5, "doubt": "Its energy was slow to settle, probably as electrons drifted into a level that the hole pulls down. So every functional's value may include some or all of that transfer, and a measured line may be split, or lie higher. ", "binding_energy_eV": {"r²SCAN": 291.09, "HSE06": 291.12, "PBEsol": 290.97}, "shifts": [{"from": "free Sn(NMe2)4's C bonded to 3 H and N", "eV": {"r²SCAN": 0.13, "HSE06": 0.14, "PBEsol": 0.02}, "initial-state_part_in_r²SCAN_eV": 1.52, "final-state_part_in_r²SCAN_eV": -1.39}], "in_r²SCAN": {"bader_charge_without_and_with_the_hole_e": [0.31, -0.76], "species'_gain_of_bader_electrons_with_the_hole": 0.35, "range_of_the_like_atoms'_initial-state_shifts_from_this_one_eV": [-0.38, 0.26], "correction_for_the_hole's_images_already_included_eV": 3.15}}, {"line": "N 1s", "atom": "N4", "which_is": "N in Sn(NMe2)4, bonded to 2 C and Sn", "atoms_like_it_with_itself": 2, "bond_lengths_ang": {"C": [1.45, 1.46], "Sn": [2.04]}, "height_over_the_clean_face's_outermost_heavy_atom_ang": 3.1, "doubt": "Its energy was slow to settle, probably as electrons drifted into a level that the hole pulls down. So every functional's value may include some or all of that transfer, and a measured line may be split, or lie higher. ", "binding_energy_eV": {"r²SCAN": 403.27, "HSE06": 403.37, "PBEsol": 403.33}, "shifts": [{"from": "free Sn(NMe2)4's N bonded to 2 C and Sn", "eV": {"r²SCAN": -0.11, "HSE06": -0.07, "PBEsol": -0.22}, "initial-state_part_in_r²SCAN_eV": 1.59, "final-state_part_in_r²SCAN_eV": -1.7}], "in_r²SCAN": {"bader_charge_without_and_with_the_hole_e": [-1.27, -1.2], "species'_gain_of_bader_electrons_with_the_hole": 0.43, "range_of_the_like_atoms'_initial-state_shifts_from_this_one_eV": [0.0, 0.11], "correction_for_the_hole's_images_already_included_eV": 2.84}}, {"line": "Ge 3d5/2", "atom": "Ge5", "which_is": "surface Ge bonded to 3 Ge, and to N of the species", "atoms_like_it_with_itself": 2, "bond_lengths_ang": {"Ge": [2.47, 2.48, 2.54], "species N": [2.05]}, "height_over_the_clean_face's_outermost_heavy_atom_ang": -0.5, "binding_energy_eV": {"r²SCAN": 34.16, "HSE06": 34.25, "PBEsol": 34.11}, "shifts": [{"from": "the substrate's own line", "eV": {"r²SCAN": 0.36, "HSE06": 0.43, "PBEsol": 0.28}, "initial-state_part_in_r²SCAN_eV": 0.28, "final-state_part_in_r²SCAN_eV": 0.08}], "in_r²SCAN": {"bader_charge_without_and_with_the_hole_e": [0.32, 0.11], "range_of_the_like_atoms'_initial-state_shifts_from_this_one_eV": [0.0, 0.11], "correction_for_the_hole's_images_already_included_eV": 2.43}}], "agreement_of_the_functionals": {"shifts_whose_sign_they_agree_on": 3, "shifts_whose_sign_they_disagree_on": 0, "other_shifts_within_0.1_eV_of_zero_in_one_or_more": 2, "their_mean_span": "0.17 eV, or 53% of the shifts' mean size"}, "clean_face's_top_atoms'_binding_energies_in_r²SCAN_eV": ["Ge bonded to 3 Ge, 0.0 Å deep: 33.29", "Ge bonded to 4 Ge, 1.6 Å deep: 33.65", "Ge bonded to 3 Ge, 0.8 Å deep: 33.86"], "structure": {"about": "In Å, with z along the outward normal. The atoms with lines are numbered, and the rest of the species and the slab's nearest atoms follow.", "cell_ang": [[11.313, 0.0, 0.0], [0.0, 11.313, 0.0], [0.0, 0.0, 26.0]], "atoms": ["Sn1 0.00 0.00 0.00", "N2 1.37 1.55 -0.82", "C3 1.57 -0.19 2.56", "N4 -1.18 1.21 1.15", "Ge5 -0.90 -2.22 -2.53", "C 1.80 -2.17 1.22", "N 1.02 -0.97 1.46", "H 1.78 -2.81 2.12", "H 2.86 -1.94 1.00", "H 1.41 -2.75 0.38", "H 1.05 0.76 2.67", "H 2.64 0.02 2.43", "H 1.46 -0.75 3.49", "C 0.68 2.83 -1.05", "C 2.51 1.76 0.08", "H 0.28 3.22 -0.11", "H -0.12 2.71 -1.78", "H 1.39 3.56 -1.45", "H 3.23 2.43 -0.40", "H 2.18 2.22 1.02", "H 3.01 0.81 0.28", "C -1.71 0.65 2.38", "C -2.10 2.21 0.61", "H -2.74 0.27 2.26", "H -1.08 -0.15 2.75", "H -1.76 1.43 3.15", "H -3.14 1.85 0.59", "H -1.85 2.48 -0.42", "H -2.07 3.12 1.22", "C -1.65 -2.61 0.30", "N -1.48 -1.53 -0.69", "C -2.76 -0.79 -0.83", "H -1.92 -2.20 1.28", "H -0.73 -3.19 0.38", "H -2.45 -3.28 -0.04", "H -3.08 -0.38 0.13", "H -3.53 -1.48 -1.19", "H -2.65 0.02 -1.55", "Ge 2.00 0.71 -2.59", "Ge -0.11 -0.13 -3.58", "Ge -2.96 -3.05 -3.62", "Ge 0.92 -3.94 -2.05", "Ge 2.77 2.72 -3.79", "Ge -3.95 -4.74 -2.03", "Ge 6.41 1.77 -2.05", "Ge 3.69 -1.09 -2.06", "Ge 4.85 3.53 -2.86", "Ge -2.27 -6.43 -2.83", "Ge -3.15 -8.58 -3.58", "Ge -0.13 -5.56 -3.64", "Ge -1.59 -4.31 -5.21", "Ge 1.28 -1.51 -5.16"]}, "run_times": ["the ground state of a slab in VASP, in PBEsol and then r²SCAN, with its answer to a field (109 atoms): 1,371 s on 16 vCPUs (AMD EPYC).", "the ground state of a slab in VASP, in PBEsol and then r²SCAN and then HSE06 (109 atoms): 2,174 s on 16 vCPUs (Intel Xeon).", "a core hole of a slab in VASP, in PBEsol and then r²SCAN, 5 runs (109 atoms): 634 to 835 s each on 16 vCPUs (AMD EPYC, Intel Xeon).", "a core hole of a slab in VASP, in PBEsol and then r²SCAN and then HSE06, 5 runs (109 atoms): 1,608 to 2,685 s each on 16 vCPUs (AMD EPYC, Intel Xeon)."]}